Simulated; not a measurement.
{"title": "Diffusion of Pt through CsCl-type RuSi, by Si vacancies", "series": ["Guests in CsCl-type RuSi, on the Si site", "Pt in silicides, on a non-metal's site"], "method": "Plane-wave PAW DFT in our DFT code, in a neutral periodic cell of the ideal crystal, of fixed size, at 0 K, with no zero-point energy or spin–orbit coupling. The learned potential PET-OMat-S 1.0 proposed starting structures, and gives none of the values. r²SCAN relaxed them with quicker settings: a 2×2×2 k-mesh, a smearing of 0.2 eV, coarser grids, larger cores for a host's late metals, and plane waves that fade out around 390 eV. r²SCAN's energies are single points at those structures, on a 6×6×6 mesh (interpolated from a coarser one) with that cutoff at 570 eV and a search for lower electronic and magnetic states, and are extrapolated from a smearing of 0.1 eV to none. PBEsol, RPBE and optB86b-vdW gave single points on the coarse mesh, with spin only where r²SCAN has moments and with those structures stretched to each one's own lattice, and take r²SCAN's correction for the mesh.", "search": "The potential found 15 forms and tried 71 paths between them. r²SCAN then made 16 relaxations, screened the saddles that could matter by single points, and made 6 climbing-image elastic bands, from bent starts. No saddle's vibrations were calculated. The search allows one vacancy, within 5.3 Å of the guest, and at most one host atom on a wrong site, so it leaves out clusters of vacancies. This is diffusion through the perfect lattice, while in a real film grain boundaries are often much faster.", "definitions": "The migration barrier is the highest saddle of the lowest path found on which the guest can travel without end, over the defect's lowest form. The pair has to travel as a whole, so the vacancy must also get round the guest, or leave it and come back. A binding energy is positive where the two attract. The activation energies are the highest saddle over the lone guest on its site, with and without the cost of making the vacancy, and hold at low temperature while few guests are paired. But where a vacancy costs less than the binding energy, most guests on these sites are paired in equilibrium, so the one with equilibrium vacancies counts from the pair, and equals the migration barrier. Clusters aren't allowed for. A guest that prefers another sort of site has to pay that difference too. A removed host atom goes to a reservoir at either of two limits. Each is where the host meets that pure element (hexagonal close-packed Ru; diamond-cubic Si) or, if that comes first, where the other element's vacancies cost nothing. Each method has its own limits, which are named as in r²SCAN. These are outer bounds, which ignore antisites, the host's other compounds and any that the guest would form. A relaxation volume is by how much the defect would swell a free crystal, and directions are on the conventional cell's three axes.", "known_errors": "Against measurements, the main method's activation energies with equilibrium vacancies, taken at a pure element's chemical potential or midway between the two and not at these records' narrower limits, were 51% off on average (2.25 eV, and at worst 101% too high, for Mo in MoSi₂) for 10 cases in TiC, ZrC, NbC, NiAl, MoSi₂, TiSi₂, CoSi₂ and TiN, and 9 were too high. That misses our mark for the values. The other functionals erred alike. The cell's size and the search's limits explain a part. The rest, which wasn't tested, is probably that real samples are off stoichiometry, and diffuse by clusters of defects or along boundaries. So diffusion in a real film may be many decades faster. The barrier wasn't checked apart from the other terms. In tests, a final mesh 1.6 times as dense moved 9 barriers by 0.01 eV on average (0.4% of their size, and 0.03 eV at most), and 21 vacancies' formation energies by 0.03 eV on average (1.4% of their size, and 0.13 eV at most). Cells of twice the size moved 14 barriers by 0.09 eV on average (3.0% of their size, and 0.39 eV at most), and 12 vacancies' formation energies by 0.07 eV on average (2.3% of their size, and 0.29 eV at most). VASP in our DFT code's place moved 7 barriers by 0.01 eV on average (0.3% of their size, and 0.02 eV at most), and 4 vacancies' formation energies by 0.01 eV on average (0.3% of their size, and 0.02 eV at most). The search can miss a lower path or form. Of 53 routes that a test searched again, twice as hard and with other potentials, 4 ended with a saddle or a resting form over 0.1 eV lower, and 2 with one that much higher, by up to 23% of the barrier. Binding energies are less sure in proportion. The denser mesh moved 7 of them by 0.03 eV on average (9% of their size, and 0.06 eV at most), and the larger cells moved 10 by 0.04 eV (10%, and 0.14 eV at most).", "doubts": ["Some of these results are doubtful; see the notes after them."], "host": {"name": "CsCl-type RuSi", "structure": "CsCl type", "space_group": "Pm-3m (221)", "r²SCAN lattice constants, Å": [2.914, 2.914, 2.914], "r²SCAN bulk modulus, GPa": 279, "supercell": "108 sites, at least 12.36 Å from their images", "formation energy, eV per atom": {"r²SCAN": -0.65, "PBEsol": -0.71, "RPBE": -0.6, "optB86b-vdW": -0.59}, "r²SCAN mean Bader charges, e": {"Ru": -0.78, "Si": 0.78}, "r²SCAN chemical potentials, in eV from the pure elements'": {"Si-rich": {"Ru": -1.3, "Si": 0.0}}}, "values": {"migration barrier, eV": {"r²SCAN": 2.58, "PBEsol": 2.65, "RPBE": 2.36, "optB86b-vdW": 2.42}, "vacancy's formation energy, eV": {"against pure Si": {"PBEsol": 0.92, "RPBE": 0.47, "optB86b-vdW": 0.6}, "Ru-rich (where Si vacancies cost nothing)": {"r²SCAN": 0.0, "PBEsol": 0.0, "RPBE": 0.0, "optB86b-vdW": 0.0}, "Si-rich": {"PBEsol": 0.92, "RPBE": 0.47, "optB86b-vdW": 0.6}}, "activation energy with equilibrium vacancies, eV": {"Ru-rich (where Si vacancies cost nothing)": {"r²SCAN": 2.63, "PBEsol": 2.67, "RPBE": 2.36, "optB86b-vdW": 2.42}, "Si-rich": {"r²SCAN": 2.9, "PBEsol": 3.59, "RPBE": 2.82, "optB86b-vdW": 3.01}}, "binding energy of the lowest pair, eV": {"r²SCAN": -0.05, "PBEsol": -0.02, "RPBE": 0.01, "optB86b-vdW": 0.01}, "activation energy at a fixed concentration of vacancies, eV": {"r²SCAN": 2.63, "PBEsol": 2.67, "RPBE": 2.35, "optB86b-vdW": 2.41}, "r²SCAN binding energy of a pair 5.05 Å apart, partly with the quicker settings, eV": -0.2, "the path's highest hop that moves the guest": {"in which": "the guest moves 1.72 Å", "its top over the lowest pair, eV": {"r²SCAN": 1.63, "PBEsol": 1.56, "RPBE": 1.39, "optB86b-vdW": 1.39}}, "directions": "That barrier is for travel in all three dimensions."}, "rates": {"about": "Each is log₁₀ of a rate in s⁻¹, as ν exp(−E/kT) with that functional's energy. ν is 5.8 THz, the frequency in a sine-shaped well of the limiting hop's r²SCAN height, length and mass. That leaves out the entropy and the number of equivalent hops, which can add two or more decades, and an error of 0.1 eV is 0.75 decades at 400 °C.", "one pair's passages over the highest saddle": {"100 °C": {"r²SCAN": -22.1, "PBEsol": -23.0, "RPBE": -19.1, "optB86b-vdW": -19.9}, "400 °C": {"r²SCAN": -6.6, "PBEsol": -7.1, "RPBE": -4.9, "optB86b-vdW": -5.3}, "800 °C": {"r²SCAN": 0.6, "PBEsol": 0.3, "RPBE": 1.7, "optB86b-vdW": 1.4}}}, "the lowest form, in r²SCAN": {"form": "The guest is on a site of Si, 0.01 Å from its centre. Empty site: Si (4.1 Å from the guest).", "guest's nearest atoms' distances, Å": {"Ru": [2.59, 2.59, 2.61, 2.61, 2.61, 2.61, 2.61, 2.61], "Si": [2.89, 2.89, 2.9, 2.9, 2.91, 2.92]}, "guest's Bader charge, e": -0.52, "guest's Bader volume, Å³": 15.0, "guest's moment, μB": 0.0, "relaxation volume, Å³": -0.5, "atoms around the guest (x y z from it, Å)": "Ru 1.46 -1.55 1.46; Ru 1.46 1.55 1.46; Ru 1.49 1.50 -1.52; Ru -1.51 -1.49 1.50; Ru 1.49 -1.50 -1.52; Ru -1.51 1.50 1.51; Ru -1.51 1.50 -1.51; Ru -1.51 -1.50 -1.51; Si 0.01 -2.89 0.01; Si 0.01 2.89 0.01; Si 0.09 0.00 2.89; Si 2.90 0.00 0.09; Si -0.01 0.00 -2.91; Si -2.92 0.00 0.00"}, "the highest saddle, in r²SCAN": {"on a hop in which": "an atom of Si moves 2.82 Å", "that atom's nearest atoms' distances, Å": {"Ru": [2.23, 2.34, 2.37, 2.84], "Pt": [2.27], "Si": [2.72]}, "guest's nearest atoms' distances, Å": {"Si": [2.27, 2.42, 2.43, 2.43, 2.44, 2.73], "Ru": [2.59, 2.65, 2.9]}, "guest's Bader charge, e": -1.77, "guest's Bader volume, Å³": 18.6, "guest's moment, μB": 0.0, "relaxation volume, Å³": 6.6, "atoms around the guest (x y z from it, Å)": "Si -0.28 1.94 -1.15; Si 1.53 -1.07 1.54; Si -1.56 -1.07 -1.53; Si 1.55 -1.07 -1.54; Si -1.54 -1.12 1.53; Ru 1.24 1.90 1.25; Ru -0.02 -2.65 0.01; Si -1.32 1.97 1.35; Ru -2.87 0.41 0.04; Ru -0.01 0.39 -2.93; Ru 2.94 0.37 0.01; Ru -0.01 0.39 2.97"}, "path": {"about": "Energies here are r²SCAN's with the quicker settings, over form A, which is the lowest with the final ones. These hops can be repeated without end, and each round advances the guest by 3.36 Å along [1 -1 -1] on average.", "forms": {"A": {"energy, eV": 0.0, "form": "The guest is on a site of Si, 0.01 Å from its centre. Empty site: Si (4.1 Å from the guest)."}, "B": {"energy, eV": 0.07, "form": "The guest is on a site of Si, 0.09 Å from its centre. Empty site: Si (2.8 Å from the guest)."}, "C": {"energy, eV": 1.46, "form": "The guest lies off the sites, 0.75 Å from the nearest. Empty or shared sites: Si (0.8 Å from the guest), Ru (1.8 Å from the guest). An atom of Ru (3.0 Å from the guest) stands on a site of Si."}, "D": {"energy, eV": 1.16, "form": "The guest is on a site of Ru, 0.13 Å from its centre. Empty or shared site: Si (2.5 Å from the guest). An atom of Ru (2.6 Å from the guest) stands on a site of Si."}, "E": {"energy, eV": 1.45, "form": "The guest is on a site of Ru, 0.11 Å from its centre. Empty or shared site: Si (2.6 Å from the guest). An atom of Ru (2.6 Å from the guest) stands on a site of Si."}}, "hops": [{"from": "A", "to": "B", "in which": "an atom of Si moves 2.74 Å", "top, eV": 1.44}, {"from": "B", "to": "A", "in which": "an atom of Si moves 2.74 Å", "top, eV": 1.44}, {"from": "A", "to": "C", "in which": "an atom of Ru moves 1.99 Å", "top, eV": 2.21}, {"from": "C", "to": "D", "in which": "the guest moves 1.72 Å", "top, eV": 1.72}, {"from": "D", "to": "E", "in which": "an atom of Si moves 2.82 Å", "top, eV": 2.73}, {"from": "E", "to": "D", "in which": "an atom of Si moves 2.82 Å", "top, eV": 2.73}, {"from": "D", "to": "C", "in which": "the guest moves 1.72 Å", "top, eV": 1.72}, {"from": "C", "to": "A", "in which": "an atom of Ru moves 1.99 Å", "top, eV": 2.21}]}, "notes_on_the_results": {"doubts": ["A host atom's hop limits the path, and atoms can take wrong sites well under its top. Cycles with two host atoms on wrong sites weren't tried, so the barrier is an upper bound."]}, "run_times": ["r²SCAN relaxation of the perfect supercell, in our DFT code (108 atoms): 90 s on 16 vCPUs (Intel Xeon).", "r²SCAN single points at the full cutoff, on the fine mesh with a search for lower electronic states, and on the coarse mesh, in our DFT code, 7 runs (107 to 108 atoms): 52 to 62 s each on one H100.", "single points in PBEsol, RPBE, optB86b-vdW, in our DFT code, 4 runs (107 to 108 atoms): 10 to 23 s each on one H100.", "relaxations of a reference crystal or molecule in each functional, in our DFT code, 8 runs (1 to 8 atoms): 6 to 31 s each on 8 vCPUs (AMD EPYC, AMD EPYC 9755).", "a search for forms and paths with the learned potential PET-OMat-S 1.0, which only proposes structures (107 atoms): 429 s on 8 vCPUs (AMD EPYC).", "a stretch of the search for the lowest path, which is many r²SCAN relaxations and elastic bands, in our DFT code (107 atoms): 110 s on one H100.", "a search for single sites' forms with the learned potential PET-OMat-S 1.0, which only proposes structures, 2 runs (107 to 108 atoms): 53 to 144 s each on 4 vCPUs (AMD EPYC, Intel Xeon).", "r²SCAN relaxations of one site, in our DFT code, 2 runs (107 to 108 atoms): 48 to 81 s each on 8 vCPUs (AMD EPYC, AMD EPYC 9755)."]}